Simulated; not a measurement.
{"formula": "V12Zn3Al", "space_group": "Pmmm", "property": "relaxed structure and formation energy", "method": {"name": "r²SCAN", "program": "dft", "known_error": "On magnetic metals in our tests, it missed measured formation enthalpies by 0.08 eV per atom and volumes by 2% on average. Its competing phases and elements may have used any of our builds. Put on one zero, their energies agreed within 0.13 meV per atom in nine of ten, but about one magnetic run in fifty ended in another state."}, "notes": ["A learned potential took the relaxation's first steps, and DFT finished it. No distortion of lower symmetry was looked for, except any that an order of spins or orbitals brings, so the crystal may be unstable against one.", "The hull is built from a list of measured and predicted phases of these elements, in the same method. Most of those were relaxed by a learned potential and then loosely by DFT, which in a few left the potential's cell as it was.", "In our tests the cohesive energies of 22 transition metals missed by 0.4 eV per atom on average, and a compound carries its elements' errors in proportion.", "The states at the Fermi level are averaged over about 0.1 eV.", "A label such as V1 counts that element's sites, in the structure's order.", "The formation energy is relative to bcc V, hcp Zn and fcc Al.", "Our list of phases has no other structure of this formula, so none was compared.", "r²SCAN can give a metal moments that are too large, or that the real one lacks, and can choose the wrong order."], "caution": "Some of these results are doubtful; see the notes after them.", "values": {"formation_energy_eV_per_atom": -0.063, "energy_above_hull_meV_per_atom": 42, "cohesive_energy_eV_per_atom": 4.07, "band_gap_eV": 0.0, "states_at_fermi_level_per_eV_per_atom": 0.95, "unenhanced_sommerfeld_coefficient_mJ_per_K2_per_mol_of_atoms": 2.25, "density_g_per_cm3": 6.27, "volume_Å3_per_atom": 13.81, "magnetic_order": "antiferromagnetic", "kind_of_order_is_decided_in_this_method": true, "net_moment_μB_per_formula_unit": 0.0, "dimensions_of_bonding": 3, "is_polar": false, "nearest_neighbours_Å": {"V–V": 2.36, "V–Zn": 2.67, "V–Al": 2.68}, "neighbours": {"V1 and V3": "10 V (2 at 2.36 to 2.41 and 8 at 2.93 to 2.94 Å) and 4 Zn at 2.68 to 2.69 Å", "V2 and V4": "10 V (2 at 2.39 to 2.46 and 8 at 2.93 to 2.95 Å), 2 Al at 2.68 to 2.70 Å and 2 Zn at 2.67 to 2.69 Å", "V5": "10 V (2 at 2.39, 4 at 2.93 and 4 at 2.94 Å), 3 Zn at 2.68 Å and 1 Al at 2.69 Å", "Zn1 and Zn2": "12 V at 2.67 to 2.69 Å [icosahedron]", "Al": "12 V (4 at 2.68, 4 at 2.69 and 4 at 2.70 Å) [icosahedron]"}, "lowest_mixture_of_other_formulas": [{"formula": "V2Zn", "space_group": "Fmmm", "share_of_atoms": 0.562, "formation_energy_eV_per_atom": -0.064, "structure_is_from": "Alexandria"}, {"formula": "V3Al", "space_group": "Fm-3m", "share_of_atoms": 0.25, "formation_energy_eV_per_atom": -0.278, "structure_is_from": "our own calculations"}, {"formula": "V", "share_of_atoms": 0.188}], "energy_above_that_mixture_meV_per_atom": 42}, "structure": {"cell": {"a": 4.789, "b": 4.8, "c": 9.61}, "sites": [["V", "2m", 0, 0.2514, 0], ["V", "2n", 0, 0.2507, 0.5], ["V", "2s", 0.5, 0, 0.123], ["V", "2s", 0.5, 0, 0.3719], ["V", "4x", 0.25, 0.5, 0.2493], ["Zn", "1f", 0.5, 0.5, 0], ["Zn", "2q", 0, 0, 0.2497], ["Al", "1h", 0.5, 0.5, 0.5]], "relaxed_in": "r²SCAN", "before_relaxation": {"source": "a calculated one from the Alexandria database", "space_group": "Pmmm", "cell": {"a": 4.777, "b": 4.781, "c": 9.547}, "sites": [["V", "2m", 0, 0.2503, 0], ["V", "2n", 0, 0.25, 0.5], ["V", "2s", 0.5, 0, 0.121], ["V", "2s", 0.5, 0, 0.3714], ["V", "4x", 0.2492, 0.5, 0.2504], ["Zn", "1f", 0.5, 0.5, 0], ["Zn", "2q", 0, 0, 0.2498], ["Al", "1h", 0.5, 0.5, 0.5]]}}, "notes_on_the_results": {"notes": ["In its magnetic order, a distortion strains the crystal by up to 0.3% and shifts atoms by up to 0.08 Å, which is averaged out in the structure that is given."]}, "run_times": {"relaxation_and_ground_state": ["The learned potential PET-OMat, first guess at the structure, which DFT may not use (16 atoms): 11 s on 4 vCPUs (AMD EPYC).", "r²SCAN single point, 3 runs (16 atoms): from 14 s (196 k-points, light settings) to 41 s (48 k-points, spin-polarised) on 4 vCPUs (AMD EPYC), summing to 73 s.", "r²SCAN single point, 54 runs (spin-polarised): from 10 s (16 atoms, 196 k-points, light settings) to 1.9 min (32 atoms, 224 k-points) on 16 vCPUs, summing to 34 min.", "r²SCAN relaxation, 7 runs (spin-polarised): from 23 s (16 atoms, 180 k-points, 5 steps) to 2.9 min (32 atoms, 90 k-points, 7 steps) on 16 vCPUs, summing to 9.3 min.", "r²SCAN single point, 4 runs (16 atoms, 196 k-points, spin-polarised, light settings): 58 s to 4.2 min each on 16 vCPUs (AMD EPYC), summing to 11 min.", "r²SCAN single point with band energies (16 atoms, 448 k-points, bands at 499 k-points, spin-polarised): 2.3 min on 16 vCPUs (AMD EPYC).", "Together these used 15 vCPU-hours."]}}